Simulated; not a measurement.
{"formula": "Y2Te3", "space_group": "P2_1/m", "property": "Bader charges", "method": {"name": "r²SCAN+rVV10, with Bader's analysis of the density", "program": "our DFT code", "known_error": "In our tests on over 100 crystals, our DFT code's and VASP's mean charges of an element differed by 0.01 e in the median, and by about 0.3 e at most, in perchlorates, where our DFT code's match a calculation with all the electrons."}, "notes": ["Sites are numbered by element in the order of the structure's list, and are given only where an element's atoms differ by 0.05 e or more.", "A Bader charge is not an oxidation state: in a salt it's usually smaller, and in an alloy it also counts how the atoms share the space.", "Our own script averages the atoms' charges, and gives any maximum of the density on a bond between two like atoms of a non-metal or metalloid to those atoms.", "The values leave out spin–orbit coupling.", "The remaining notes are on the crystal's structure and ground state.", "Without spin–orbit coupling, a narrow gap in r²SCAN+rVV10 of a compound of Sb, Te, Hg or Tl can be too wide as well as too narrow.", "With spin–orbit coupling a gap in r²SCAN+rVV10 is usually too narrow, so it needn't be nearer the real one than the gap without."], "caution": "The crystal's structure or ground state is in some doubt; see the notes after the results.", "structure": {"cell": {"a": 7.549, "b": 4.354, "c": 10.895, "beta": 101.52}, "sites": [["Y", "2e", 0.1409, 0.25, 0.1435], ["Y", "2e", 0.2679, 0.25, 0.5167], ["Te", "2e", 0.5211, 0.25, 0.3263], ["Te", "2e", 0.7515, 0.25, 0.0123], ["Te", "2e", 0.9533, 0.25, 0.6589]], "relaxed_in": "r²SCAN+rVV10", "starting_structure": "a calculated one from the Alexandria database"}, "values": {"mean_charges_e": {"Y": 1.85, "Te": -1.23}, "charges_of_unlike_sites_e": {"Te1": -1.23, "Te2": -1.15, "Te3": -1.31}, "mean_basin_volumes_Å3": {"Y": 16.5, "Te": 47.4}}, "ground_state": {"method": "r²SCAN+rVV10", "program": "our DFT code", "energy_above_hull_meV_per_atom": 46, "magnetic_order": "none"}, "notes_on_the_results": {"notes": ["The remaining notes are on the crystal's structure and ground state.", "The crystal lies 46 meV per atom above another structure of this formula, one from the Materials Project in space group Fddd."]}, "run_times": {"this_property": ["Our DFT code, r²SCAN+rVV10 single point with Bader charges (10 atoms, 120 k-points): 15 s on 16 vCPUs (Intel Xeon)."]}}